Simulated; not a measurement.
{"material": "amorphous SiO₂/largely crystalline HfO₂ with an oxide layer of 75% Dy and 25% Zr", "family": "dipole layers between amorphous silica and largely crystalline hafnia", "design": {"dopant": "Dy", "codopant": "Zr", "share": 25}, "added_cations_1e14_per_cm2": {"Dy": 5.44, "Zr": 1.81}, "method": "Learned potentials made this structure. NEP89 quenched the two films, and PET-MAD relaxed them, and then, with every mass set to 25 u, melted the middle of the stack at 5000 K, held it at 3200 K for 4.5 ps, cooled it to 1400 K in 9 ps and then to 100 K, and relaxed it. r²SCAN in our DFT code at 500 eV (PAW, Γ point, dipole correction) then relaxed it for up to 12 steps, towards 0.12 eV/Å. Atoms tagged 0 stayed where the potentials put them, and those tagged 2 moved as one body. The undoped stacks' and crystalline oxides' values were calculated beforehand in our DFT code, with the same PAW files. A threshold shift is the vacuum step of a blank, which is the same stack with a layer of HfO₂, less this stack's. The learned potential is poor for open 4f shells, so it melted Y in place of Dy, and only the DFT relaxation tells the two apart. There Dy is trivalent, with its 4f electrons held in the core, so their levels are left out of the gap.", "check_against_measurements": "This method missed its check: for six elements, differences between mean shifts were 0.32 V off, where 0.25 was allowed and predicting no change gives 0.44. That supports a large change's direction, and not its size. The other quantities are unchecked. Measured with Dy alone, in other stacks: about −0.25 V from a 1 nm cap, of which an unknown share reached the interface (Van Elshocht et al., Journal of Vacuum Science and Technology B 27, 209, 2009). No measured shift was compared for Zr.", "limits": "There is no silicon channel, gate metal or fixed charge, and the layer was put at the interface by hand. The potentials have no explicit long-range electrostatics. PET-MAD's energies favour large dipoles more than r²SCAN's do, so it probably exaggerates differences between layers. The slab's free faces can set its gap. The melt's height is fixed by an assumed volume for each oxide, which the added thickness mostly repeats.", "note": "This is one small glass. Its step scatters from glass to glass by 0.6 to 1.2 V, depending on the layer, so only the mean of many is a prediction. A state's shares are as our DFT code divides it among the atoms, and another division would give other shares.", "caution": "Some of these results are doubtful; see the notes after them.", "zero_of_the_shifts": "The blank only adds HfO₂ to HfO₂, which should shift nothing, yet its vacuum step lies 0.26 ± 0.05 V from that of the stack with no layer, for an unknown cause. So the zero of these shifts is unsure by about that much, and those from the blank were mostly more negative than the measured ones.", "threshold_shift_of_all_cells_V": {"mean": -0.361, "standard_error": 0.074, "cells": 127, "mean_from_the_stack_with_no_layer": -0.1}, "r2SCAN": {"vacuum_step_hafnia_less_silica_eV": -1.187, "slab_gap_eV": 3.936, "highest_filled_state_shares": {"Si": 0.0, "O": 0.94, "Hf": 0.02, "Dy": 0.02, "Zr": 0.02}, "lowest_empty_state_shares": {"Si": 0.0, "O": 0.39, "Hf": 0.61, "Dy": 0.0, "Zr": 0.0}, "threshold_shift_V": -0.726, "largest_force_left_eV_per_angstrom": 0.108, "dopants": {"Dy": {"effective_coordination_number": 5.28, "oxygen_bond_angstrom": 2.266, "share_of_its_oxygens_on_Si": 0.54, "share_of_its_oxygens_on_Hf": 0.38}, "Zr": {"effective_coordination_number": 5.83, "oxygen_bond_angstrom": 2.112, "share_of_its_oxygens_on_Si": 0.46, "share_of_its_oxygens_on_Hf": 0.31}}, "Si_O_Si_bridges": 40, "oxygens_on_one_Si": 16, "O_O_bonds": 0}, "structure_from_the_learned_potentials": {"cell_angstrom": [10.5, 10.5, 29.0], "elements": "Si Si O O O O Si Si O Si Si Si O O Si O O O O O Si Si Si O Si Si O O Si Si O Si O O O O O Si Si O O O O O O O O O O O Si O Si O O O Si O O O Si O O O O O O O O Si Si O O O O O O O O Hf Hf O Hf Hf O O Hf O O Hf Hf O O O Hf O O O O O O O Hf O O Hf Hf Hf Hf O O Hf Hf O O O Hf Hf O O O O O O Hf O O Hf Hf O O O O Hf O O Hf O O O Hf O Hf O Dy O O Dy O O Dy O Zr O O O O O O Dy Zr Dy O Dy O", "tags": "010100010111011111010101011000001110111100011011101101011010000110011010122222112222222112211212121211111112222112212221112122121212211111221111111111111111111111111", "positions_angstrom": [[0.085, 1.847, 6.174], [1.04, 8.181, 9.253], [5.733, 1.923, 8.837], [1.534, 3.308, 11.556], [9.48, 2.924, 5.543], [9.494, 8.159, 6.114], [8.336, 3.964, 6.17], [9.439, 0.441, 13.159], [6.788, 7.422, 5.885], [3.069, 2.752, 11.277], [6.894, 2.018, 9.969], [6.731, 10.343, 12.206], [6.843, 3.628, 5.596], [3.038, 6.173, 16.102], [5.914, 7.87, 10.746], [4.666, 5.513, 13.952], [5.502, 6.6, 11.66], [1.252, 7.6, 14.759], [8.656, 5.58, 6.066], [7.996, 9.724, 16.447], [0.212, 9.227, 6.466], [10.484, 2.905, 11.45], [4.4, 2.756, 8.442], [9.364, 3.783, 12.312], [8.275, 7.118, 6.546], [8.633, 7.005, 9.673], [1.466, 8.952, 10.561], [4.267, 8.167, 5.103], [3.259, 9.254, 5.853], [3.869, 7.798, 8.222], [1.657, 8.867, 5.742], [5.261, 3.991, 5.857], [10.358, 2.358, 16.608], [8.492, 5.565, 10.428], [8.908, 1.441, 14.269], [4.216, 2.88, 5.232], [5.782, 9.179, 11.663], [7.023, 4.399, 16.774], [5.928, 6.124, 13.184], [3.625, 3.232, 9.807], [1.594, 2.156, 5.625], [10.28, 0.24, 5.978], [2.362, 7.375, 8.65], [4.913, 7.949, 9.474], [0.012, 9.771, 13.696], [8.092, 7.309, 8.167], [8.298, 1.612, 9.264], [3.109, 1.135, 11.387], [7.123, 3.448, 10.734], [3.715, 9.208, 7.424], [8.009, 4.522, 11.566], [7.527, 7.894, 10.46], [5.203, 6.975, 5.782], [7.237, 5.142, 12.851], [8.313, 3.641, 7.751], [5.753, 5.973, 19.71], [10.437, 8.614, 14.998], [0.012, 2.103, 7.776], [10.233, 7.258, 9.657], [4.516, 6.73, 7.222], [3.172, 1.799, 5.902], [5.078, 5.465, 5.157], [3.427, 1.845, 7.513], [1.131, 4.795, 14.904], [10.073, 3.303, 9.943], [3.462, 0.288, 5.346], [4.916, 3.97, 7.469], [6.159, 0.329, 13.618], [6.489, 1.035, 11.15], [9.313, 2.744, 8.644], [1.425, 6.19, 15.722], [0.502, 9.185, 8.084], [9.067, 7.812, 14.935], [4.375, 4.333, 22.084], [1.898, 2.578, 23.842], [4.707, 6.083, 23.896], [9.957, 2.576, 23.896], [1.898, 6.08, 23.842], [2.956, 2.678, 16.62], [9.791, 6.308, 18.616], [3.264, 9.58, 22.369], [7.147, 9.582, 23.84], [5.852, 7.829, 23.47], [0.601, 4.325, 23.471], [4.375, 0.831, 22.085], [1.847, 7.831, 21.883], [0.6, 7.827, 23.47], [8.284, 7.722, 18.044], [8.232, 1.023, 18.205], [0.603, 0.826, 23.472], [8.515, 9.579, 22.369], [10.358, 1.33, 12.032], [5.714, 9.55, 19.516], [9.627, 0.828, 22.084], [4.129, 2.546, 18.202], [7.097, 7.826, 21.883], [0.143, 9.553, 16.305], [1.898, 9.578, 23.842], [0.138, 8.276, 18.908], [7.149, 6.082, 23.843], [8.01, 4.196, 18.116], [2.647, 9.599, 20.337], [6.915, 4.271, 19.843], [7.532, 3.2, 15.81], [5.58, 0.97, 17.711], [1.868, 7.806, 19.809], [1.631, 4.345, 19.799], [3.264, 6.082, 22.369], [5.85, 0.829, 23.471], [4.706, 9.579, 23.896], [7.145, 2.578, 23.841], [4.516, 9.539, 17.642], [9.327, 9.667, 17.994], [9.958, 6.077, 23.894], [1.847, 4.33, 21.886], [3.096, 9.572, 16.211], [8.514, 2.576, 22.37], [8.515, 6.077, 22.368], [4.704, 2.583, 23.897], [8.225, 9.57, 20.034], [3.084, 2.535, 20.146], [0.031, 4.379, 18.5], [9.625, 4.325, 22.085], [8.288, 2.632, 20.246], [3.264, 2.582, 22.369], [7.097, 0.829, 21.884], [0.288, 0.571, 18.545], [5.85, 4.331, 23.472], [9.692, 2.508, 18.551], [7.095, 4.331, 21.886], [8.288, 6.093, 20.171], [1.847, 0.832, 21.884], [9.626, 7.828, 22.082], [6.898, 7.821, 19.586], [5.709, 7.586, 17.742], [3.118, 6.131, 20.219], [6.827, 0.812, 19.616], [3.123, 4.418, 18.439], [4.376, 7.831, 22.082], [9.957, 9.577, 23.896], [1.822, 0.901, 19.827], [0.58, 2.558, 20.045], [4.228, 6.114, 18.341], [4.929, 2.161, 14.959], [3.419, 3.912, 14.836], [5.751, 2.644, 19.682], [3.926, 3.135, 12.596], [1.766, 10.147, 12.204], [6.254, 7.438, 14.114], [3.496, 9.588, 13.304], [3.94, 8.116, 14.772], [8.33, 10.097, 12.348], [7.236, 7.88, 15.947], [7.415, 5.801, 16.134], [2.272, 1.395, 14.206], [5.487, 4.317, 17.386], [0.366, 6.416, 16.904], [3.256, 7.895, 18.351], [3.107, 0.7, 18.282], [1.737, 0.839, 16.299], [4.144, 1.142, 13.479], [6.798, 1.008, 15.709], [0.632, 6.131, 20.103], [9.631, 3.463, 15.009], [5.564, 9.262, 15.89]]}, "structure_after_r2SCAN": {"cell_angstrom": [10.5, 10.5, 29.0], "elements": "Si Si O O O O Si Si O Si Si Si O O Si O O O O O Si Si Si O Si Si O O Si Si O Si O O O O O Si Si O O O O O O O O O O O Si O Si O O O Si O O O Si O O O O O O O O Si Si O O O O O O O O Hf Hf O Hf Hf O O Hf O O Hf Hf O O O Hf O O O O O O O Hf O O Hf Hf Hf Hf O O Hf Hf O O O Hf Hf O O O O O O Hf O O Hf Hf O O O O Hf O O Hf O O O Hf O Hf O Dy O O Dy O O Dy O Zr O O O O O O Dy Zr Dy O Dy O", "tags": "010100010111011111010101011000001110111100011011101101011010000110011010122222112222222112211212121211111112222112212221112122121212211111221111111111111111111111111", "positions_angstrom": [[0.085, 1.847, 6.174], [1.07, 8.216, 9.26], [5.733, 1.923, 8.837], [1.562, 3.594, 11.475], [9.48, 2.924, 5.543], [9.494, 8.159, 6.114], [8.336, 3.964, 6.17], [9.413, 0.746, 12.938], [6.788, 7.422, 5.885], [3.064, 2.966, 11.192], [6.856, 2.14, 10.002], [6.699, 10.498, 12.154], [6.843, 3.628, 5.596], [2.918, 6.494, 15.549], [5.937, 7.962, 10.727], [4.91, 5.454, 13.983], [5.54, 6.719, 11.682], [1.128, 7.946, 14.38], [8.656, 5.58, 6.066], [8.03, 10.072, 16.376], [0.212, 9.227, 6.466], [10.534, 3.146, 11.335], [4.4, 2.756, 8.442], [9.409, 3.974, 12.219], [8.275, 7.118, 6.546], [8.651, 7.102, 9.666], [1.552, 9.017, 10.528], [4.267, 8.167, 5.103], [3.259, 9.254, 5.853], [3.869, 7.798, 8.222], [1.657, 8.867, 5.742], [5.261, 3.991, 5.857], [10.462, 2.695, 16.349], [8.483, 5.654, 10.357], [8.858, 1.745, 14.041], [4.216, 2.88, 5.232], [5.795, 9.318, 11.574], [7.249, 4.785, 16.645], [6.01, 6.269, 13.205], [3.633, 3.388, 9.723], [1.594, 2.156, 5.625], [10.28, 0.24, 5.978], [2.362, 7.375, 8.65], [4.92, 7.974, 9.464], [-0.002, 10.131, 13.491], [8.092, 7.309, 8.167], [8.295, 1.683, 9.378], [3.049, 1.358, 11.281], [7.103, 3.583, 10.74], [3.715, 9.208, 7.424], [8.018, 4.672, 11.528], [7.55, 8.003, 10.442], [5.203, 6.975, 5.782], [7.371, 5.355, 12.841], [8.313, 3.641, 7.751], [6.002, 6.365, 19.742], [10.394, 8.988, 14.75], [0.012, 2.103, 7.776], [10.249, 7.336, 9.691], [4.516, 6.73, 7.222], [3.172, 1.799, 5.902], [5.078, 5.465, 5.157], [3.427, 1.845, 7.513], [0.985, 5.096, 14.535], [10.106, 3.469, 9.83], [3.462, 0.288, 5.346], [4.916, 3.97, 7.469], [6.182, 0.424, 13.6], [6.308, 1.255, 11.214], [9.313, 2.744, 8.644], [1.311, 6.518, 15.292], [0.502, 9.185, 8.084], [8.977, 8.286, 14.665], [4.608, 4.716, 21.872], [2.131, 2.96, 23.63], [4.94, 6.465, 23.684], [10.19, 2.958, 23.685], [2.132, 6.463, 23.631], [3.067, 3.062, 16.497], [9.991, 6.626, 18.364], [3.497, 9.962, 22.157], [7.38, 9.964, 23.629], [6.085, 8.211, 23.259], [0.834, 4.708, 23.26], [4.608, 1.213, 21.873], [2.08, 8.213, 21.672], [0.833, 8.209, 23.259], [8.493, 8.066, 17.852], [8.442, 1.411, 18.038], [0.836, 1.208, 23.26], [8.748, 9.961, 22.157], [10.393, 1.57, 11.846], [5.925, 9.918, 19.352], [9.86, 1.21, 21.872], [4.332, 2.912, 18.016], [7.33, 8.209, 21.672], [0.196, 9.899, 16.057], [2.131, 9.961, 23.63], [0.364, 8.624, 18.639], [7.382, 6.464, 23.632], [8.336, 4.66, 17.919], [2.874, 9.964, 20.096], [7.153, 4.626, 19.63], [7.61, 3.515, 15.723], [5.757, 1.334, 17.561], [2.059, 8.174, 19.582], [1.864, 4.708, 19.575], [3.497, 6.465, 22.158], [6.083, 1.211, 23.26], [4.939, 9.962, 23.684], [7.378, 2.961, 23.629], [4.624, 9.898, 17.533], [9.488, 10.021, 17.791], [10.191, 6.459, 23.682], [2.08, 4.712, 21.674], [3.166, 9.922, 16.11], [8.747, 2.959, 22.158], [8.748, 6.46, 22.157], [4.937, 2.965, 23.685], [8.453, 9.933, 19.842], [3.297, 2.906, 19.928], [0.347, 4.73, 18.223], [9.858, 4.707, 21.873], [8.532, 3.058, 20.03], [3.498, 2.964, 22.157], [7.33, 1.211, 21.673], [0.499, 0.938, 18.308], [6.082, 4.713, 23.261], [9.918, 2.889, 18.32], [7.328, 4.713, 21.674], [8.542, 6.464, 19.969], [2.08, 1.214, 21.672], [9.859, 8.21, 21.87], [7.16, 8.194, 19.439], [5.952, 7.887, 17.68], [3.334, 6.511, 20.061], [7.019, 1.182, 19.419], [3.39, 4.82, 18.25], [4.609, 8.214, 21.871], [10.19, 9.959, 23.684], [2.018, 1.272, 19.623], [0.799, 2.93, 19.826], [4.555, 6.456, 18.367], [4.99, 2.392, 14.847], [3.309, 4.177, 14.612], [5.972, 2.994, 19.536], [3.97, 3.366, 12.459], [1.798, 10.329, 12.088], [6.19, 7.652, 14.077], [3.52, 9.89, 13.22], [3.958, 8.437, 14.705], [8.318, 10.375, 12.136], [7.293, 8.213, 15.841], [7.577, 6.139, 15.906], [2.348, 1.77, 14.094], [5.817, 4.734, 17.469], [0.295, 6.752, 16.518], [3.46, 8.167, 18.118], [3.302, 1.079, 18.09], [1.838, 1.198, 16.164], [4.214, 1.408, 13.365], [6.885, 1.342, 15.554], [0.866, 6.488, 19.838], [9.619, 3.768, 14.757], [5.607, 9.525, 15.821]]}, "notes_on_the_results": {"known_limit": "Where our DFT code holds a lanthanide's 4f shell in the core, it uses pslibrary's PAW files with an added f projector. That projector was set by agreement with VASP, so a repeat in VASP isn't wholly independent. "}, "run_times": ["melt and quench of 2 cells with the learned potential PET-MAD, 64 runs (165 atoms): 3,005 to 5,240 s each on 4 vCPUs (AMD EPYC).", "r²SCAN relaxation in our DFT code, 128 runs (165 atoms): 149 to 958 s each on 16 vCPUs (AMD EPYC, Intel Xeon).", "HSE06 single point in our DFT code, 4 runs (165 atoms): 611 to 1,019 s each on 16 vCPUs (AMD EPYC, Intel Xeon)."]}